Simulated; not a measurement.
{"formula": "PbGdAgSe3", "space_group": "P2_1/m", "property": "relaxed structure and formation energy", "method": {"name": "r²SCAN+rVV10", "program": "dft"}, "notes": ["A learned potential took the relaxation's first steps, and DFT finished it. No distortion of lower symmetry was looked for, except any that an order of spins or orbitals brings, so the crystal may be unstable against one.", "The values with spin–orbit coupling rest on a further run, with no atom moved and the spins started along c. All the others leave it out. In our tests on four compounds of Pb, formation energies lay 0.12 eV per atom below measured enthalpies on average without the coupling, and 0.03 below with it.", "The hull is built from a list of measured and predicted phases of these elements, in the same method. Most of those were relaxed by a learned potential and then loosely by DFT, which in a few left the potential's cell as it was.", "In our tests the cohesive energies of 22 transition metals missed by 0.4 eV per atom on average, and a compound carries its elements' errors in proportion.", "Without spin–orbit coupling, which lowers free atoms of Tl, Pb, Bi and Po, the cohesive energy is too high.", "A label such as Se1 counts that element's sites, in the structure's order.", "Our list of phases has no other structure of this formula, so none was compared.", "The gap in r²SCAN+rVV10 is typically 20 to 30% too narrow, by our tests.", "With spin–orbit coupling a gap in r²SCAN+rVV10 is usually too narrow, so it needn't be nearer the real one than the gap without.", "r²SCAN+rVV10 can choose the wrong magnetic order, or give one to a crystal that really has none."], "structure": {"cell": {"a": 7.782, "b": 4.147, "c": 9.956, "beta": 105.32}, "sites": [["Ag", "2e", 0.0899, 0.25, 0.0876], ["Pb", "2e", 0.2624, 0.25, 0.7987], ["Gd", "2e", 0.6987, 0.25, 0.6588], ["Se", "2e", 0.0466, 0.25, 0.3403], ["Se", "2e", 0.5684, 0.25, 0.36], ["Se", "2e", 0.7087, 0.25, 0.9569]], "relaxed_in": "r²SCAN+rVV10", "before_relaxation": {"source": "a calculated one from the Open Quantum Materials Database", "space_group": "P2_1/m", "cell": {"a": 7.849, "b": 4.156, "c": 10.123, "beta": 105.8}, "sites": [["Ag", "2e", 0.0906, 0.25, 0.0922], ["Pb", "2e", 0.2617, 0.25, 0.7993], ["Gd", "2e", 0.6959, 0.25, 0.6599], ["Se", "2e", 0.0492, 0.25, 0.3415], ["Se", "2e", 0.5716, 0.25, 0.3626], ["Se", "2e", 0.7087, 0.25, 0.9561]]}}, "values": {"formation_energy_eV_per_atom": -1.125, "energy_above_hull_meV_per_atom": 34, "cohesive_energy_eV_per_atom": 4.24, "band_gap_eV": 1.63, "gap_is_direct": false, "least_direct_gap_eV": 1.72, "density_g_per_cm3": 7.6, "volume_Å3_per_atom": 25.82, "magnetic_order": "antiferromagnetic", "kind_of_order_is_decided_in_this_method": true, "net_moment_μB_per_formula_unit": 0.0, "formation_energy_with_spin_orbit_eV_per_atom": -1.084, "band_gap_with_spin_orbit_eV": 1.41, "dimensions_of_bonding": 3, "is_polar": false, "nearest_neighbours_Å": {"Ag–Se": 2.62, "Gd–Se": 2.87, "Pb–Se": 3.1}, "neighbours": {"Ag": "4 Se (1 at 2.62, 2 at 2.71 and 1 at 2.91 Å), 2 Ag at 2.83 Å, 2 Gd at 3.34 Å and 1 Pb at 3.48 Å", "Pb": "7 Se at 3.10 to 3.41 Å and 1 Ag at 3.48 Å", "Gd": "6 Se at 2.87 to 2.95 Å and 2 Ag at 3.34 Å [GdSe₆ octahedron, angles 83 to 99°]", "Se1": "1 Ag at 2.62 Å, 2 Gd at 2.87 Å and 2 Pb at 3.20 Å", "Se2": "3 Gd (1 at 2.88 and 2 at 2.91 Å) and 2 Pb at 3.10 Å", "Se3": "3 Ag (2 at 2.71 and 1 at 2.91 Å), 1 Gd at 2.95 Å and 3 Pb (2 at 3.16 and 1 at 3.41 Å)"}, "shortest_distances_of_other_pairs_Å": {"Pb–Gd": 4.0}, "lowest_mixture_of_other_formulas": [{"formula": "GdAgSe2", "space_group": "P-42_1m", "share_of_atoms": 0.667, "formation_energy_eV_per_atom": -1.404, "structure_is_from": "Alexandria"}, {"formula": "PbSe", "space_group": "Fm-3m", "share_of_atoms": 0.333, "formation_energy_eV_per_atom": -0.669, "structure_is_from": "the Materials Project"}], "energy_above_that_mixture_meV_per_atom": 34}, "notes_on_the_results": {"notes": ["Through its 4 Se, Ag shares edges with 2 Ag, 3 Pb and 2 Gd, and corners with 2 Ag (Ag–Se–Ag 100°), 5 Pb and 1 Gd. Through its 7 Se, Pb shares faces with 2 Pb and 1 Gd, edges with 3 Ag, 2 Pb and 1 Gd, and corners with 5 Ag and 8 Gd. Through its 6 Se, Gd shares a face with 1 Pb, edges with 2 Ag, 1 Pb and 4 Gd, and corners with 1 Ag and 8 Pb.", "The formation energy is relative to fcc Ag, fcc Pb, ferromagnetic hcp Gd and trigonal Se.", "The band gap is indirect, from Γ to the zone-boundary point k = (0.5, 0, −0.5). The least direct gap lies at a point near k = (0.06, 0, 0.23). Here k is in the reciprocal axes of the conventional cell."], "on_the_method": {"known_error": "On compounds with a large volume per atom in our tests, it missed measured formation enthalpies by 0.06 eV per atom and volumes by 1.7% on average. Its competing phases and elements may have used any of our builds. Put on one zero, their energies agreed within 0.13 meV per atom in nine of ten, but about one magnetic run in fifty ended in another state."}}, "run_times": {"relaxation_and_ground_state": ["The learned potential PET-OMat, first guess at the structure, which DFT may not use (12 atoms): 10 s on 4 vCPUs (AMD EPYC).", "r²SCAN+rVV10 single point, 6 runs (12 atoms, spin-polarised): from 13 s (24 k-points, light settings) to 24 s (30 k-points, light settings) on 4 vCPUs (Intel Xeon), summing to 1.9 min.", "r²SCAN+rVV10 single point, 7 runs (24 atoms, spin-polarised, light settings): from 10 s (15 k-points) to 20 s (12 k-points) on 16 vCPUs (Intel Xeon), summing to 1.7 min.", "r²SCAN+rVV10 relaxation, 3 runs (12 atoms, spin-polarised): from 22 s (36 k-points, 7 steps) to 44 s (120 k-points, 2 steps) on 16 vCPUs (Intel Xeon), summing to 99 s.", "r²SCAN+rVV10 single point with band energies, 4 runs (12 atoms, spin-polarised): from 13 s (24 k-points, bands at 15 k-points) to 89 s (120 k-points, bands at 89 k-points) on 16 vCPUs (Intel Xeon), summing to 3.4 min.", "r²SCAN+rVV10+SOC single point with band energies, 2 runs (12 atoms, 24 k-points): 50 s (bands at 15 k-points) and 55 s (with a search for the band edges over many further k-points) on 16 vCPUs (Intel Xeon).", "Together these used 2.4 vCPU-hours."]}}